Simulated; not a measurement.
{"formula": "FeRhF6", "space_group": "P-31c", "property": "magnetic ordering temperature, exchange couplings and magnons", "method": {"name": "r²SCAN+U (U = 2.5 eV on Fe) fit to collinear orders' energies, with a classical Monte Carlo", "program": "The DFT code and UppASD 6.0.2", "known_error": "On oxides and fluorides with a U it was mostly too low, and came within a quarter of the measured ordering temperature for 7 of 9 in our first test but only 1 of 11 in a second, where it gave 0.1 to 2 times the measured one, and it was far too high for a ferromagnetic iodide."}, "notes": ["The couplings are from the energies of collinear orders, with the relaxed crystal held. 11 runs were made, in cells of up to 32 atoms. The k-meshes have 24 to 75 points.", "The Curie–Weiss temperature is much rougher than an ordering temperature, and can have the wrong sign where couplings compete.", "A coupling's neighbours are the number of such pairs that an atom of its first site has, on average.", "With the same couplings, quantum spins S would have mean-field and Curie–Weiss temperatures (S + 1)/S times as large as these classical ones.", "With a U the couplings and magnons may still be too strong. Classical spins order too low, which can hide that in the temperature.", "The remaining notes are on the crystal's structure and ground state.", "In our tests on five chlorides and bromides, the gap in r²SCAN with a U was up to 1.5 eV too narrow. We have tested no fluoride, whose gap may be several eV too narrow.", "r²SCAN+U can choose the wrong magnetic order, or give one to a crystal that really has none."], "structure": {"cell": {"a": 4.902, "c": 9.137}, "sites": [["Fe", "2c", "1/3", "2/3", 0.25], ["Rh", "2b", 0, 0, 0], ["F", "12i", 0.0196, 0.3378, 0.1257]], "relaxed_in": "r²SCAN+U (U = 2.5 eV on Fe)", "starting_structure": "a calculated one from the Alexandria database"}, "values": {"curie_temperature_K": 22, "mean_field_temperature_K": 26, "curie_weiss_temperature_K": 26, "model_keeps_the_order": true, "magnon_bandwidth_meV": 3.6, "spin_wave_stiffness_meV_Å2": 14, "exchange_stiffness_pJ_per_m": 0.31, "mean_spins_with_what_they_induce_μB": {"Fe": 5.0}, "chief_couplings": [{"pair": "Fe–Fe", "distance_Å": 4.9, "neighbours": 6, "J_meV": 0.35}, {"pair": "Fe–Fe", "distance_Å": 5.37, "neighbours": 6, "J_meV": 0.48}, {"pair": "Fe–Fe", "distance_Å": 7.27, "neighbours": 6, "J_meV": 0.28}, {"pair": "Fe–Fe", "distance_Å": 9.14, "neighbours": 2, "J_meV": 0.0}]}, "ground_state": {"method": "r²SCAN+U", "program": "dft", "energy_above_hull_meV_per_atom": 27, "magnetic_order": "ferromagnetic"}, "notes_on_the_results": {"notes": ["They are fitted to E = −Σ J e·e over pairs of unit vectors, so a positive J favours parallel spins. There are 4 couplings, out to 9.1 Å, which take in those of longer bonds. The fit has no separate term for 3 bonds within that reach, the shortest at 8.49 Å, so their couplings are either missing or taken in by others. The fit misses the energies by 0.00 meV per spin, where those energies span 4.5 meV per spin.", "All of one atom's couplings add up to: Fe +6.65 meV.", "In the model this order is stable against every small turn, so no spiral, canting or other order lies lower.", "The magnons are from linear spin-wave theory without anisotropy. Their stiffness is the geometric mean of three principal values that run from 13 to 19 meV Å².", "The remaining notes are on the crystal's structure and ground state.", "Another structure of this formula, one built by analogy with a form of NiRhF₆, in space group R-3, lies 5 meV per atom below the crystal."]}, "run_times": {"this_property": ["r²SCAN+U single point, 2 runs (16 atoms, 75 k-points, spin-polarised): 23 to 29 s each on 4 vCPUs (Intel Xeon).", "r²SCAN+U single point, 9 runs (32 atoms, spin-polarised): from 5 s to 24 s (both of those: 24 k-points) on 16 vCPUs, summing to 2.2 min.", "UppASD, classical Heisenberg Monte Carlo temperature scan with the model's ground state and spin waves (2 spins and 20 couplings per cell, supercells of some thousands of spins): 18 s on 16 vCPUs (Intel Xeon).", "Together these used 44 vCPU-minutes."]}}